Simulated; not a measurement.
{"formula": "NbMn2B4", "space_group": "Immm", "property": "Bader charges", "method": {"name": "r²SCAN, with Bader's analysis of the density", "program": "our DFT code", "known_error": "In our tests on over 100 crystals, our DFT code's and VASP's mean charges of an element differed by 0.01 e in the median, and by about 0.3 e at most, in perchlorates, where our DFT code's match a calculation with all the electrons."}, "notes": ["Sites are numbered by element in the order of the structure's list, and are given only where an element's atoms differ by 0.05 e or more.", "A Bader charge is not an oxidation state: in a salt it's usually smaller, and in an alloy it also counts how the atoms share the space.", "Our own script averages the atoms' charges, and gives any maximum of the density on a bond between two like atoms of a non-metal or metalloid to those atoms.", "Electrons between the atoms, as in an electride, count as an atom's unless the density has a maximum there.", "The remaining notes are on the crystal's structure and ground state.", "r²SCAN can give a metal moments that are too large, or that the real one lacks, and can choose the wrong order."], "structure": {"cell": {"a": 3.027, "b": 3.166, "c": 12.95}, "sites": [["Nb", "2a", 0, 0, 0], ["Mn", "4j", 0.5, 0, 0.1877], ["B", "4i", 0, 0, 0.4285], ["B", "4j", 0.5, 0, 0.3548]], "relaxed_in": "r²SCAN", "starting_structure": "a calculated one, made by putting other elements into a structure from the Materials Project or the Crystallography Open Database and relaxing it with the learned potential PET-OMat"}, "values": {"mean_charges_e": {"Nb": 1.48, "Mn": 0.72, "B": -0.73}, "charges_of_unlike_sites_e": {"B1": -0.79, "B2": -0.67}, "mean_basin_volumes_Å3": {"Nb": 10.7, "Mn": 9.4, "B": 8.1}}, "ground_state": {"method": "r²SCAN", "program": "our DFT code", "energy_above_hull_meV_per_atom": 0, "magnetic_order": "ferromagnetic"}, "run_times": {"this_property": ["Our DFT code, r²SCAN single point with Bader charges (7 atoms, 1,600 k-points, spin-polarised): 23 s on 16 vCPUs (AMD EPYC)."]}}